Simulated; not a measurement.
{"formula": "AgSnTeO6", "space_group": "C2/c", "property": "phonon spectrum", "method": {"name": "harmonic phonons by finite displacements in r²SCAN", "program": "The DFT code for the forces and phonopy 4.13 for the interpolation, with our own scripts for the force constants and sums", "known_error": "In our tests of r²SCAN on magnetic insulators, mostly with a U, the highest optical frequency at Γ, without any longitudinal shift, was typically 1% from the measured one and at worst 35% (17 crystals), and the entropy, which lacks the spins' part, up to 22% too low (4)."}, "notes": ["The force constants are from frozen waves at 6 distinct wavevectors, on a superlattice that is at least 10 Å across.", "The LO–TO splitting is from Born charges and ε∞ found by perturbation theory with PBEsol+U, on the crystal as relaxed in PBEsol+U, with a U of 5 eV on Ag, so the longitudinal modes and the highest frequency are less sure than the rest.", "The optical frequencies at Γ are without the shift of the longitudinal modes.", "The sums over the modes are given whether or not the crystal survives to each temperature, and leave out anharmonicity, thermal expansion and the spins' part.", "An instability between the calculated wavevectors could be missed, as could a weak one to a uniform strain.", "The Debye temperature is that of a Debye spectrum with the same mean frequency, and can lie far from the usual one, which rests on the sound waves.", "Wavevectors q are in the reciprocal axes of the conventional cell. After ≡ comes the shortest equivalent one.", "The values leave out spin–orbit coupling.", "The remaining notes are on the crystal's structure and ground state.", "r²SCAN can choose the wrong magnetic order, or give one to a crystal that really has none."], "caution": "Some of these results are doubtful; see the notes after them.", "structure": {"cell": {"a": 5.2, "b": 9.409, "c": 9.543, "beta": 91.58}, "sites": [["Ag", "4a", 0, 0, 0], ["Sn", "4e", 0, 0.3049, 0.25], ["Te", "4e", 0, 0.6352, 0.25], ["O", "8f", 0.1466, 0.4796, 0.36], ["O", "8f", 0.1772, 0.2248, 0.8605], ["O", "8f", 0.1978, 0.149, 0.3668]], "relaxed_in": "r²SCAN", "starting_structure": "a calculated one from the Alexandria database"}, "values": {"has_imaginary_modes": false, "highest_frequency_cm-1": 695, "optical_frequencies_at_gamma_cm-1": [51, 63, 89, 96, 104, 125, 128, 134, 151, 160, 174, 194, 209, 215, 222, 262, 266, 275, 278, 295, 297, 312, 315, 318, 321, 327, 336, 441, 474, 474, 476, 510, 512, 532, 543, 548, 556, 562, 565, 574, 577, 615, 624, 632, 635, 639, 651, 661, 661, 684, 686], "highest_longitudinal_frequency_at_gamma_cm-1": 692, "frequencies_at_zone_boundary_cm-1": {"q = (0, 0, 1/2)": [31, 31, 37, 37, 72, 72, 99, 99, 125, 125, 147, 147, 172, 172, 204, 204, 214, 214, 264, 264, 276, 276, 296, 296, 316, 316, 322, 322, 329, 329, 458, 458, 475, 475, 513, 513, 546, 546, 554, 554, 570, 570, 581, 581, 620, 620, 642, 642, 646, 646, 659, 659, 685, 685], "q = (1, 0, 0) ≡ (0, 1, 0)": [62, 73, 74, 87, 90, 97, 107, 115, 124, 143, 143, 169, 177, 180, 184, 208, 210, 225, 242, 244, 246, 258, 275, 290, 305, 306, 319, 326, 359, 374, 459, 480, 484, 492, 494, 512, 535, 536, 559, 568, 575, 588, 590, 594, 614, 628, 636, 637, 653, 656, 657, 662, 689, 695], "q = (1/2, 1/2, 1/2)": [67, 76, 83, 85, 89, 90, 103, 116, 135, 138, 148, 151, 180, 185, 192, 204, 214, 215, 237, 246, 247, 259, 280, 283, 294, 303, 326, 332, 357, 362, 473, 476, 486, 488, 507, 510, 536, 541, 563, 571, 576, 579, 583, 603, 620, 621, 635, 639, 651, 653, 664, 674, 683, 684], "q = (1, 0, 1/2) ≡ (0, 1, 1/2)": [70, 70, 82, 82, 93, 93, 104, 104, 136, 136, 158, 158, 177, 177, 194, 194, 217, 217, 245, 245, 253, 253, 285, 285, 303, 303, 323, 323, 367, 367, 468, 468, 485, 485, 503, 503, 539, 539, 563, 563, 577, 577, 592, 592, 627, 627, 632, 632, 653, 653, 661, 661, 690, 690], "q = (1/2, 1/2, 0)": [70, 73, 76, 87, 89, 92, 107, 118, 124, 139, 148, 161, 175, 192, 193, 206, 211, 212, 234, 245, 249, 266, 274, 278, 298, 308, 326, 332, 355, 364, 471, 472, 480, 486, 505, 521, 535, 538, 561, 567, 575, 583, 590, 598, 616, 620, 633, 641, 651, 661, 665, 672, 681, 686]}, "dispersion_cm-1": {"(ζ, 0, 0)": {"ζ = 0": [0, 0, 0, 51, 63, 90, 96, 104, 125, 129, 134, 152, 164, 174, 194, 209, 215, 222, 262, 266, 275, 278, 297, 300, 315, 318, 321, 323, 327, 336, 441, 474, 474, 489, 512, 519, 543, 548, 556, 562, 565, 573, 577, 581, 615, 624, 635, 639, 642, 651, 661, 671, 684, 686], "ζ = 1/2*": [72, 80, 85, 87, 95, 100, 110, 118, 124, 134, 142, 154, 176, 180, 191, 200, 213, 213, 241, 247, 250, 268, 282, 284, 296, 305, 321, 323, 357, 366, 471, 473, 483, 484, 504, 518, 540, 541, 560, 569, 581, 581, 587, 594, 615, 620, 633, 641, 649, 663, 666, 668, 683, 685], "ζ = 1": [62, 73, 74, 87, 90, 97, 107, 115, 124, 143, 143, 169, 177, 180, 184, 208, 210, 225, 242, 244, 246, 258, 275, 290, 305, 306, 319, 326, 359, 374, 459, 480, 484, 492, 494, 512, 535, 536, 559, 568, 575, 588, 590, 594, 614, 628, 636, 637, 653, 656, 657, 662, 689, 695]}, "(0, ζ, 0)": {"ζ = 0": [0, 0, 0, 51, 63, 89, 99, 104, 125, 128, 135, 151, 160, 174, 194, 211, 215, 222, 262, 266, 278, 292, 295, 297, 312, 315, 318, 327, 336, 339, 441, 474, 476, 482, 510, 512, 532, 543, 556, 561, 562, 574, 577, 614, 615, 632, 635, 636, 639, 659, 661, 661, 684, 692], "ζ = 1/2*": [30, 45, 73, 81, 85, 104, 105, 118, 120, 124, 132, 146, 163, 174, 189, 214, 215, 217, 253, 262, 267, 270, 284, 302, 302, 316, 317, 321, 349, 358, 449, 479, 480, 486, 502, 512, 534, 547, 558, 560, 566, 569, 589, 606, 617, 630, 633, 638, 646, 655, 659, 665, 687, 693], "ζ = 1": [62, 73, 74, 87, 90, 97, 107, 115, 124, 143, 143, 169, 177, 180, 184, 208, 210, 225, 242, 244, 246, 258, 275, 290, 305, 306, 319, 326, 359, 374, 459, 480, 484, 492, 494, 512, 535, 536, 559, 568, 575, 588, 590, 594, 614, 628, 636, 637, 653, 656, 657, 662, 689, 695]}, "(0, 0, ζ)": {"ζ = 0": [0, 0, 0, 51, 63, 91, 96, 104, 125, 129, 134, 155, 164, 174, 194, 209, 215, 222, 263, 266, 275, 278, 295, 297, 315, 316, 318, 321, 327, 336, 441, 474, 474, 478, 512, 514, 543, 548, 556, 562, 563, 565, 577, 583, 615, 624, 635, 639, 645, 651, 661, 661, 684, 686], "ζ = 1/4*": [17, 18, 34, 46, 58, 92, 94, 101, 124, 128, 139, 153, 167, 174, 197, 209, 214, 219, 263, 266, 275, 278, 296, 297, 316, 317, 318, 324, 326, 334, 446, 471, 474, 476, 513, 514, 544, 547, 554, 556, 568, 569, 578, 582, 617, 622, 637, 642, 646, 648, 660, 660, 684, 686], "ζ = 1/2": [31, 31, 37, 37, 72, 72, 99, 99, 125, 125, 147, 147, 172, 172, 204, 204, 214, 214, 264, 264, 276, 276, 296, 296, 316, 316, 322, 322, 329, 329, 458, 458, 475, 475, 513, 513, 546, 546, 554, 554, 570, 570, 581, 581, 620, 620, 642, 642, 646, 646, 659, 659, 685, 685]}}, "density_of_states": {"bin_width_cm-1": 40, "percent_of_modes": [1, 5, 9, 8, 5, 6, 7, 8, 5, 1, 0, 4, 7, 5, 9, 7, 8, 4]}, "mean_frequency_cm-1": 370, "mean_frequency_by_element_cm-1": {"Ag": 132, "Sn": 201, "Te": 246, "O": 458}, "debye_temperature_of_the_mean_frequency_K": 709, "widest_gap_cm-1": 65, "branch_groups": [{"branches": 18, "range_cm-1": [0, 225], "kinetic_energy_percent": {"Ag": 31, "O": 28, "Sn": 22, "Te": 18}}, {"branches": 12, "range_cm-1": [232, 376], "kinetic_energy_percent": {"O": 71, "Te": 14, "Sn": 12}}, {"branches": 22, "range_cm-1": [441, 675], "kinetic_energy_percent": {"O": 93}}, {"branches": 2, "range_cm-1": [681, 695], "kinetic_energy_percent": {"O": 97}}], "zero_point_energy_meV_per_atom": 68.7, "vibrational_free_energy_meV_per_atom": {"50 K": 68, "100 K": 67, "200 K": 57, "298 K": 40, "600 K": -46, "1000 K": -216}, "vibrational_entropy_J_per_K_mol_atoms": {"50 K": 1.6, "100 K": 5.4, "200 K": 13.0, "298 K": 19.7, "600 K": 34.4, "1000 K": 46.5}, "isochoric_heat_capacity_J_per_K_mol_atoms": {"50 K": 3.3, "100 K": 7.8, "200 K": 14.6, "298 K": 18.7, "600 K": 23.0, "1000 K": 24.2}, "isochoric_specific_heat_at_298_K_J_per_g_K": 0.373, "mean_on_site_force_constant_N_per_m": {"Ag": 137, "Sn": 413, "Te": 681, "O": 227}, "rms_displacement_along_one_axis_at_298_K_Å": null, "rms_displacement_along_one_axis_at_0_K_Å": null, "rms_displacement_by_axis_at_298_K_Å": null}, "ground_state": {"method": "r²SCAN", "program": "dft", "energy_above_hull_meV_per_atom": 40, "magnetic_order": "antiferromagnetic"}, "notes_on_the_results": {"notes": ["No mode is imaginary at the wavevectors that were calculated. Between them the interpolation dips to 9i cm⁻¹ in a few modes, which is probably its own error. Calculated directly at q = (0, 1/4, 0), where it gave 8i, the lowest mode is 19 cm⁻¹.", "The zone's boundary is listed only where a wave doubles the cell. The softest mode there has 31% of its kinetic energy on Sn, 30% on Te, 24% on O and 15% on Ag.", "The displacements are unsettled and may be far off, and the sums at 50 to 200 K are less sure than the rest, since they rest on the longest waves, which the interpolation makes too soft.", "The forces are those of its calculated antiferromagnetic order at 0 K.", "The dispersion's lines are in the reciprocal axes of the conventional cell, and run from Γ up to the wave that doubles the primitive cell. A point with * is interpolated, which is least sure for the lowest branches, and can make a real mode imaginary. At ζ = 0 the longitudinal modes have their shift for that direction. Here the interpolation may well make the lowest modes too soft.", "The remaining notes are on the crystal's structure and ground state.", "The crystal's relaxation began in space group P-31c with 18 atoms in the primitive cell, and didn't keep that symmetry.", "Against the structure on which the magnetic orders were first compared, the lowest one's relaxation strains the crystal by up to 2.6% and shifts atoms by up to 0.35 Å.", "Without a U, the gap in r²SCAN of a compound with moments on an open d shell can be several times too narrow."]}, "run_times": {"this_property": ["r²SCAN single point, 135 runs (spin-polarised): from 32 s (18 atoms, 256 k-points) to 2.9 min (36 atoms, 128 k-points) on 16 vCPUs (AMD EPYC), summing to 3.8 h.", "r²SCAN single point, 15 runs (144 atoms, 32 k-points, spin-polarised): 3.5 to 6.1 min each on 32 vCPUs (AMD EPYC), summing to 76 min.", "PBEsol+U single point, 4 runs (spin-polarised): from 19 s (36 atoms, 24 k-points) to 71 s (36 atoms, 96 k-points) on 16 vCPUs (AMD EPYC), summing to 2.5 min.", "PBEsol+U search for the lowest filling of the orbitals (36 atoms, 9 k-points, spin-polarised, light settings): 55 s on 4 vCPUs (AMD EPYC).", "PBEsol+U relaxation, 2 runs (36 atoms, spin-polarised): 1.7 min (80 k-points, 2 steps) and 1.8 min (45 k-points, 8 steps) on 16 vCPUs (AMD EPYC).", "PBEsol+U single point with band energies, 3 runs (18 atoms, 160 k-points, spin-polarised): from 37 s (bands at 68 k-points) to 91 s (bands at 291 k-points) on 16 vCPUs (AMD EPYC), summing to 3.0 min.", "PBEsol+U DFPT permittivity and Born charges with their ground state (18 atoms, 160 k-points, further k-points of its own for the field's response, spin-polarised): 4.4 min on 16 vCPUs (AMD EPYC).", "phonopy, phonon spectrum and thermal properties from given force constants (18 atoms): 15 s on 4 vCPUs (Intel Xeon).", "phonopy, phonon density of states from given force constants (18 atoms): 7 s on 4 vCPUs (Intel Xeon).", "phonopy, phonon dispersion from given force constants (18 atoms): 2 s on 4 vCPUs (Intel Xeon).", "Together these used 105 vCPU-hours."]}}